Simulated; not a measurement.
{"formula": "YPdSn", "space_group": "P-62m", "property": "relaxed structure and formation energy", "method": {"name": "r²SCAN", "program": "dft", "known_error": "On alloys and other crystals with few anions or none in our tests, it missed measured formation enthalpies by 0.05 eV per atom and volumes by 1.5% on average. Its competing phases and elements may have used any of our builds. Put on one zero, their energies agreed within 0.13 meV per atom in nine of ten, but about one magnetic run in fifty ended in another state."}, "notes": ["A learned potential took the relaxation's first steps, and DFT finished it. No distortion of lower symmetry was looked for, except any that an order of spins or orbitals brings, so the crystal may be unstable against one.", "The values with spin–orbit coupling rest on a further run, with no atom moved. All the others leave it out.", "The hull is built from a list of measured and predicted phases of these elements, in the same method. Most of those were relaxed by a learned potential and then loosely by DFT, which in a few left the potential's cell as it was.", "In our tests the cohesive energies of 22 transition metals missed by 0.4 eV per atom on average, and a compound carries its elements' errors in proportion.", "The states at the Fermi level are averaged over about 0.1 eV.", "A label such as Sn1 counts that element's sites, in the structure's order.", "A crystal with this formula and space group has been made, but this one began from another, predicted structure, and needn't have the same arrangement of atoms.", "The formation energy is relative to hcp Y (ferromagnetic in r²SCAN, unlike the real metal; the moments lower that metal by about 40 meV per Y atom), fcc Pd (ferromagnetic in r²SCAN, unlike the real metal; the moments lower that metal by about 10 meV per Pd atom) and grey Sn.", "r²SCAN puts grey tin, the reference for Sn, about 0.1 eV per atom too far below white tin, the metal (against the real difference in Mehl et al., arXiv:2010.07168). So a metal's formation energy can be about 0.1 eV too high for each Sn atom, as our fit to measured intermetallics also finds, with a wide scatter. That changes its energy above the hull only where elemental Sn is a competing phase."], "structure": {"cell": {"a": 7.205, "c": 4.404}, "sites": [["Y", "3f", 0.4299, 0, 0], ["Pd", "3g", 0.7588, 0, 0.5], ["Sn", "1a", 0, 0, 0], ["Sn", "2d", "1/3", "2/3", 0.5]], "relaxed_in": "r²SCAN", "before_relaxation": {"source": "a calculated one from the Open Quantum Materials Database", "space_group": "P-62m", "cell": {"a": 7.2, "c": 4.417}, "sites": [["Y", "3f", 0.4321, 0, 0], ["Pd", "3g", 0.7588, 0, 0.5], ["Sn", "1a", 0, 0, 0], ["Sn", "2d", "1/3", "2/3", 0.5]]}}, "values": {"formation_energy_eV_per_atom": -0.89, "energy_above_hull_meV_per_atom": 99, "cohesive_energy_eV_per_atom": 4.72, "band_gap_eV": 0.0, "states_at_fermi_level_per_eV_per_atom": 0.55, "unenhanced_sommerfeld_coefficient_mJ_per_K2_per_mol_of_atoms": 1.29, "density_g_per_cm3": 7.9, "volume_Å3_per_atom": 22.0, "magnetic_order": "none", "formation_energy_with_spin_orbit_eV_per_atom": -0.889, "band_gap_with_spin_orbit_eV": 0.0, "states_at_fermi_level_with_spin_orbit_per_eV_per_atom": 0.55, "dimensions_of_bonding": 3, "is_polar": false, "nearest_neighbours_Å": {"Pd–Sn": 2.79, "Y–Sn": 3.07}, "neighbours": {"Y": "5 Sn (4 at 3.07 and 1 at 3.10 Å), 6 Pd (2 at 3.24 and 4 at 3.48 Å) and 4 Y at 3.71 Å", "Pd": "4 Sn (2 at 2.79 and 2 at 2.81 Å), 2 Pd at 3.01 Å and 6 Y (2 at 3.24 and 4 at 3.48 Å)", "Sn1": "6 Pd at 2.81 Å and 3 Y at 3.10 Å", "Sn2": "3 Pd at 2.79 Å and 6 Y at 3.07 Å"}, "lowest_mixture_of_other_formulas": [{"formula": "Y3Pd2Sn3", "space_group": "Cmcm", "share_of_atoms": 0.667, "formation_energy_eV_per_atom": -0.948, "structure_is_by_analogy": true}, {"formula": "YPd2Sn", "space_group": "P6_3/mmc", "share_of_atoms": 0.333, "formation_energy_eV_per_atom": -0.913, "structure_is_by_analogy": true}], "energy_above_that_mixture_meV_per_atom": 46}, "notes_on_the_results": {"notes": ["The crystal lies 99 meV per atom above another structure of this formula, one from the Materials Project in space group Pnma. That structure has a formation energy of −0.989 eV per atom and 22.1 Å³ per atom, and is listed with 12 atoms in its primitive cell. On its own mesh of k-points, that structure's gap is zero in r²SCAN. The Materials Project or the COD lists a sample in that space group.", "The YPd₂Sn in the mixture lies 28 meV per atom below a measured form, which is in space group Fm-3m (COD 1523938).", "No lower state came from starting with parallel or opposed spins."]}, "run_times": {"relaxation_and_ground_state": ["The learned potential PET-MAD, first guess at the structure, which DFT may not use (9 atoms): 9 s on 4 vCPUs (Intel Xeon).", "r²SCAN single point, 9 runs: from 15 s (9 atoms, 288 k-points, light settings) to 61 s (18 atoms, 100 k-points, spin-polarised, light settings) on 4 vCPUs (Intel Xeon), summing to 4.8 min.", "r²SCAN single point, 3 runs (18 atoms, spin-polarised, light settings): from 17 s to 41 s (both of those: 144 k-points) on 16 vCPUs, summing to 88 s.", "r²SCAN relaxation (9 atoms, 243 k-points, 4 steps): 33 s on 4 vCPUs (Intel Xeon).", "r²SCAN relaxation (9 atoms, 539 k-points, 3 steps): 14 s on 16 vCPUs (Intel Xeon).", "r²SCAN single point with band energies (9 atoms, 324 k-points, bands at 116 k-points): 7 s on 16 vCPUs (AMD EPYC).", "r²SCAN single point with density of states (9 atoms, 112 k-points, 896-point k-mesh for the density of states): 34 s on 4 vCPUs (Intel Xeon).", "r²SCAN+SOC single point with density of states (9 atoms, 112 k-points, 896-point k-mesh for the density of states): 39 s on 16 vCPUs (Intel Xeon).", "Together these used 64 vCPU-minutes."]}}